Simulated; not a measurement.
{"formula": "La2GeP", "space_group": "Cmcm", "property": "relaxed structure and formation energy", "method": {"name": "r²SCAN+rVV10", "program": "dft", "known_error": "On compounds with a large volume per atom in our tests, it missed measured formation enthalpies by 0.06 eV per atom and volumes by 1.7% on average. Its competing phases and elements may have used any of our builds. Put on one zero, their energies agreed within 0.13 meV per atom in nine of ten, but about one magnetic run in fifty ended in another state."}, "notes": ["A learned potential took the relaxation's first steps, and DFT finished it. No distortion of lower symmetry was looked for, except any that an order of spins or orbitals brings, so the crystal may be unstable against one.", "The hull is built from a list of measured and predicted phases of these elements, in the same method. Most of those were relaxed by a learned potential and then loosely by DFT, which in a few left the potential's cell as it was.", "The states at the Fermi level are averaged over about 0.1 eV.", "A label such as La1 counts that element's sites, in the structure's order.", "The formation energy is relative to double hcp La, diamond Ge and black P (measured enthalpies usually start from red P or else from white P, which lies higher).", "Our list of phases has no other structure of this formula, so none was compared."], "structure": {"cell": {"a": 4.422, "b": 23.893, "c": 4.16}, "sites": [["La", "4c", 0, 0.0676, 0.25], ["La", "4c", 0, 0.311, 0.25], ["Ge", "4c", 0, 0.4638, 0.25], ["P", "4c", 0, 0.188, 0.25]], "relaxed_in": "r²SCAN+rVV10", "before_relaxation": {"source": "a calculated one from the Alexandria database", "space_group": "Cmcm", "cell": {"a": 4.417, "b": 24.004, "c": 4.174}, "sites": [["La", "4c", 0, 0.0681, 0.25], ["La", "4c", 0, 0.3105, 0.25], ["Ge", "4c", 0, 0.4638, 0.25], ["P", "4c", 0, 0.1882, 0.25]]}}, "values": {"formation_energy_eV_per_atom": -1.384, "energy_above_hull_meV_per_atom": 6, "cohesive_energy_eV_per_atom": 5.4, "band_gap_eV": 0.0, "states_at_fermi_level_per_eV_per_atom": 0.39, "unenhanced_sommerfeld_coefficient_mJ_per_K2_per_mol_of_atoms": 0.93, "density_g_per_cm3": 5.76, "volume_Å3_per_atom": 27.47, "magnetic_order": "none", "dimensions_of_bonding": 3, "is_polar": false, "nearest_neighbours_Å": {"Ge–Ge": 2.71, "La–P": 2.88}, "neighbours": {"La1": "1 P at 2.88 Å, 6 Ge (4 at 3.13 and 2 at 3.32 Å) and 2 La at 3.84 Å", "La2": "5 P (1 at 2.94 and 4 at 3.04 Å) and 1 Ge at 3.65 Å [LaP₅ square pyramid]", "Ge": "2 Ge at 2.71 Å (100° apart) and 7 La (4 at 3.13, 2 at 3.32 and 1 at 3.65 Å)", "P": "6 La (1 at 2.88, 1 at 2.94 and 4 at 3.04 Å) [PLa₆ octahedron, angles 86 to 93°]"}, "lowest_mixture_of_other_formulas": [{"formula": "LaGe", "space_group": "Cmcm", "share_of_atoms": 0.5, "formation_energy_eV_per_atom": -0.961, "structure_is_from": "the Materials Project"}, {"formula": "LaP", "space_group": "Fm-3m", "share_of_atoms": 0.5, "formation_energy_eV_per_atom": -1.819, "structure_is_from": "the Materials Project"}], "energy_above_that_mixture_meV_per_atom": 6}, "notes_on_the_results": {"notes": ["Through its 1 P, La1 shares corners with 5 La (La–P–La 90 to 180°). Through its 5 P, La2 shares edges with 8 La, and corners with 9 La (La–P–La 90 to 180°). That count leaves out Ge.", "The relaxed crystal is itself among the listed phases, one from Alexandria.", "No lower state came from starting with parallel spins."]}, "run_times": {"relaxation_and_ground_state": ["The learned potential PET-MAD, first guess at the structure, which DFT may not use (8 atoms): 15 s on 4 vCPUs (Intel Xeon).", "r²SCAN+rVV10 single point, 5 runs (8 atoms): from 9 s (144 k-points, light settings) to 45 s (42 k-points, spin-polarised) on 4 vCPUs, summing to 2.3 min.", "r²SCAN+rVV10 relaxation (8 atoms, 243 k-points, 5 steps): 10 s on 16 vCPUs (AMD EPYC).", "r²SCAN+rVV10 single point with band energies (8 atoms, 200 k-points, bands at 198 k-points): 10 s on 16 vCPUs (AMD EPYC).", "Together these used 15 vCPU-minutes."]}}